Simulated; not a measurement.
{"formula": "Fe4Co3", "space_group": "R-3m", "property": "Bader charges", "method": {"name": "r²SCAN, with Bader's analysis of the density", "program": "our DFT code", "known_error": "In our tests on over 100 crystals, our DFT code's and VASP's mean charges of an element differed by 0.01 e in the median, and by about 0.3 e at most, in perchlorates, where our DFT code's match a calculation with all the electrons."}, "notes": ["Sites are numbered by element in the order of the structure's list, and are given only where an element's atoms differ by 0.05 e or more.", "A Bader charge is not an oxidation state: in a salt it's usually smaller, and in an alloy it also counts how the atoms share the space.", "Our own script averages the atoms' charges, and gives any maximum of the density on a bond between two like atoms of a non-metal or metalloid to those atoms.", "Electrons between the atoms, as in an electride, count as an atom's unless the density has a maximum there.", "The remaining notes are on the crystal's structure and ground state.", "r²SCAN puts the magnetic metals Cr, Fe and Co too low in energy beside many of their compounds, so one that has been made can seem unstable, most of all where that element is among its competing phases.", "r²SCAN can give a metal moments that are too large, or that the real one lacks, and can choose the wrong order."], "caution": "The crystal's structure or ground state is in some doubt; see the notes after the results.", "values": {"mean_charges_e": {"Fe": 0.1, "Co": -0.13}, "charges_of_unlike_sites_e": {"Fe1": 0.07, "Fe2": 0.13, "Co1": -0.08, "Co2": -0.16}, "mean_basin_volumes_Å3": {"Fe": 11.2, "Co": 11.6}}, "structure": {"cell": {"a": 4.012, "c": 17.155}, "sites": [["Fe", "6c", 0, 0, 0.143], ["Fe", "6c", 0, 0, 0.4275], ["Co", "3a", 0, 0, 0], ["Co", "6c", 0, 0, 0.286]], "relaxed_in": "r²SCAN", "starting_structure": "a calculated one from the Alexandria database"}, "ground_state": {"method": "r²SCAN", "program": "our DFT code", "energy_above_hull_meV_per_atom": 89, "magnetic_order": "ferromagnetic"}, "notes_on_the_results": {"notes": ["The remaining notes are on the crystal's structure and ground state.", "Another structure of this formula, one from Alexandria in space group I4/mmm, lies 83 meV per atom below the crystal."]}, "run_times": {"this_property": ["Our DFT code, r²SCAN single point with Bader charges (7 atoms, 1,323 k-points, spin-polarised): 76 s on 4 vCPUs (AMD EPYC)."]}}